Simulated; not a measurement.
{"formula": "RbNa2TmF6", "space_group": "R3", "property": "point defect", "of": {"defect": "Na vacancy", "site": ["Na", "3a", 0, 0, 0.2176]}, "method": {"name": "r²SCAN supercell at one k-point, searched from several starting structures in PBEsol, corrected for its size, and set against HSE06's band edges", "program": "VASP 6.6.1, with our DFT code for the band edges and the permittivity, and pydefect 0.10.1 for the correction"}, "notes": ["The remaining notes are on the crystal's structure and ground state.", "Tm is calculated as trivalent, with its 4f electrons held in the core, so their moment and levels are left out. Its PAW file is pslibrary's, regenerated with an added f projector that was set by agreement with VASP.", "Tm's empty 4f level may really lie below the conduction band, and narrow the gap.", "The gap in r²SCAN is usually too narrow, unless a real 4f level lies inside it."], "caution": "Some of these results are doubtful; see the notes after them.", "values": {"stable_charges": null, "transition_levels": null, "formation_energy_with_fermi_level_at_valence_band_top_eV": null, "formation_energy_with_fermi_level_in_mid_gap_eV": null}, "structure": {"cell": {"a": 5.939, "c": 15.835}, "sites": [["Rb", "3a", 0, 0, 0], ["Na", "3a", 0, 0, 0.2176], ["Na", "3a", 0, 0, 0.7309], ["Tm", "3a", 0, 0, 0.5267], ["F", "9b", 0.0112, 0.3436, 0.1335], ["F", "9b", 0.1182, 0.7482, 0.2845]], "relaxed_in": "r²SCAN", "starting_structure": "a calculated one from the Alexandria database"}, "ground_state": {"method": "r²SCAN", "program": "our DFT code", "energy_above_hull_meV_per_atom": 58, "magnetic_order_without_4f_moments": "none"}, "notes_on_the_results": {"notes": ["Charges from +1 to −1 were calculated, in a supercell of 60 atoms whose images lie 10.5 Å apart. There, at one mean-value k-point, away from Γ, VASP relaxed eight defect structures with PBEsol, and then, with r²SCAN, the best at each charge that the defect held. A relaxation stops, often at its first step in the second functional, once it is predicted to gain under 4 meV more in the first or 8 meV in the second, and that gain is counted. One that runs out of steps may have up to 50 meV left. The size correction (after Kumagai and Oba) uses a static permittivity of 4.9 to 5.9 by axis. Of two sites it is on the one that is lowest at a charge of −1, by 0.09 eV in PBEsol. Its other charges were started only there, and on another site its levels may differ.", "The band edges are HSE06's, by our DFT code, 8.5 eV apart. Aligned by the mean electrostatic potential, HSE06's valence-band top lies 1.05 eV below r²SCAN's, and its conduction-band bottom 0.28 eV above r²SCAN's, whose gap is 7.19 eV with the supercell's settings. The 4f electrons of Tm are held in the core, so any band edge, level or trapping that they would bring is left out. Unless it is said below, a deep level stays put while those edges move, so its depth changes by that edge's shift.", "The defect's levels aren't settled, since at a charge of +1 a run didn't finish or didn't settle.", "The study goes on without counting those runs of the defect, so none of the numbers below is settled. As the Fermi level rises through the gap, the defect's charge goes from 0 to −1. (0/−1) lies 3.07 eV above the valence-band top and 5.46 eV below the conduction-band bottom: its hole traps itself on a pair of F that were 2.70 Å apart. That comes from the closed shell's own orbital, counted from the band edge, which avoids the self-interaction that spreads such a carrier. This level moves with that edge, so HSE06's shift is no part of its depth.", "At a charge of −1, its 6 nearest F (at first 2.21 to 2.41 Å away) move by 0.1 to 0.4 Å outwards. At a charge of 0 the defect has the trapped hole. It is shared by two F, which close from 2.70 to 2.01 Å and hold 63% and 35% of its orbital.", "Formation energy, not settled: −0.60 eV with the Fermi level in mid-gap (0.60 eV at the valence-band top and −4.86 eV at the conduction-band bottom), under the conditions of growth that favour the defect most, with a chemical potential, counted from the element at 0 K, of −4.81 eV for Na, in equilibrium with F₂ gas at 1000 K and 1 bar and solid NaF from the Materials Project. Under the conditions that favour it least, it costs 4.81 eV more. Where the energy is below zero, the defect would form until it had moved the Fermi level. These energies put the crystal 58 meV per atom above its competing phases of other formulas, so it is taken as level with them, which narrows the chemical potentials' range or fixes them.", "At a charge of 0 the defect can capture an electron from the conduction-band bottom, which frees 5.46 eV. Its luminescence isn't settled, since its levels aren't, so these numbers are only for information. The atoms then move, by 6.8 amu^½ Å in mass-weighted distance, and give 2.58 eV to phonons, so the emission peaks at 2.88 eV. Of that relaxation, 0.59 eV is the correction for the cell's size, mostly for the ions' polarisation beyond it. The motion and its forces are only those within the cell. By the forces that set off that motion, the phonons' mean energy is 47 meV, and so the Huang–Rhys factor is 55. That makes the band 0.82 eV wide at half its height in the cold, and 0.97 eV at 300 K. The two states' parabolas cross 0.80 eV up, which is the classical barrier to capture without light. Any error in HSE06's gap passes into these energies.", "At a charge of +1 at least one starting structure didn't settle, or rearranged the whole cell, and is left out."], "on_the_method": {"known_error": "This sort of defect wasn't checked systematically, but donors' levels deeper than 0.1 eV were 0.4 eV from measured ones on average, and anion vacancies' 0.6 eV; formation energies were 0.5 eV off for Schottky and Frenkel pairs, nearly all in halides, and a like calculation of neutral oxygen vacancies was 0.8 eV off."}}, "run_times": {"this_property": ["Our DFT code, r²SCAN single point (10 atoms, 4×4×4 k-mesh): 9 s on 4 vCPUs (Intel Xeon).", "Our DFT code, HSE06 single point with band energies (10 atoms, 50 k-points, bands at 1 k-point): 34 s on 16 vCPUs (Intel Xeon).", "Our DFT code, r²SCAN single point with band energies (10 atoms, 5×5×5 k-mesh, bands at 4 k-points): 14 s on 4 vCPUs (Intel Xeon).", "Our DFT code, r²SCAN DFPT Γ-point phonons, permittivity and Born charges with their ground state (10 atoms, 4×4×4 k-mesh): 2.7 min on 16 vCPUs (Intel Xeon).", "pydefect, finite-size charge corrections, 16 runs: 2 to 3 s each on 4 vCPUs (Intel Xeon), summing to 33 s.", "Its runs, timed or not, include those on the perfect crystal, and any on an element, but not those behind its hull of competing phases."]}}